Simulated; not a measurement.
{"formula": "RaPu(PO4)2", "space_group": "C2/c", "property": "relaxed structure and formation energy", "method": {"name": "r²SCAN+U (U = 1 eV on Pu)", "program": "dft", "known_error": "On 18 oxides and halides of Np and Pu in our tests, each left out of the fit of its elements' energies, it missed measured formation enthalpies by 0.04 eV per atom on average, but, partly against estimated enthalpies, it put some halides 0.05 to 0.27 too low."}, "notes": ["DFT took every step of the relaxation. No distortion of lower symmetry was looked for, except any that an order of spins or orbitals brings, so the crystal may be unstable against one.", "The values with spin–orbit coupling rest on a further run, with no atom moved and the spins started along c. All the others leave it out.", "The hull is built from a list of measured and predicted phases of these elements, in the same method. Most of those were relaxed by a learned potential and then loosely by DFT, which in a few left the potential's cell as it was.", "The energies of the metals with a U, and of O₂, F₂ and Cl₂, each have a shift that is fitted to measured formation enthalpies.", "The density takes Pu's mass number as 244.", "A label such as O1 counts that element's sites, in the structure's order.", "The formation energy is relative to bcc Ra, Pu's fitted energy, black P (measured enthalpies usually start from red P or else from white P, which lies higher) and O₂'s fitted energy.", "Our list of phases has no other structure of this formula, so none was compared.", "Nearly all the compounds of Ra from which the hull is built are copies of like elements' compounds, so a missing competing phase is likelier than usual.", "The moments on plutonium are the spins alone, without the orbital moment, which opposes the spin and is usually as large or larger. The real moments on plutonium, and their order, may be quite different, or they may vanish.", "Radium and plutonium have no stable isotopes, so this crystal is radioactive.", "The formation energy isn't corrected for spin–orbit coupling.", "In our tests on NpO₂ and PuO₂, the gap in r²SCAN+U was 0.9 to 1.4 eV too narrow (against the measured gaps in McCleskey et al., J. Appl. Phys. 113, 013515, 2013).", "r²SCAN+U can choose the wrong magnetic order, or give one to a crystal that really has none."], "caution": "Some of these results are doubtful; see the notes after them.", "structure": {"cell": {"a": 13.084, "b": 5.363, "c": 9.407, "beta": 102.61}, "sites": [["Ra", "4c", 0.25, 0.25, 0], ["Pu", "4e", 0, 0.1784, 0.25], ["P", "8f", 0.088, 0.2614, 0.6126], ["O", "8f", 0.0273, 0.1832, 0.9074], ["O", "8f", 0.1083, 0.4824, 0.1861], ["O", "8f", 0.1211, 0.2761, 0.465], ["O", "8f", 0.1488, 0.0503, 0.7074]], "relaxed_in": "r²SCAN+U (U = 1 eV on Pu)", "before_relaxation": {"source": "a guess, made by putting other elements into another crystal's structure, with its cell estimated from like compounds, by learned potentials and a fit to DFT's volumes", "space_group": "C2/c", "cell": {"a": 12.988, "b": 5.412, "c": 9.505, "beta": 102.36}, "sites": [["Ra", "4c", 0.25, 0.25, 0], ["Pu", "4e", 0, 0.1824, 0.25], ["P", "8f", 0.0883, 0.2639, 0.6111], ["O", "8f", 0.0296, 0.1798, 0.9093], ["O", "8f", 0.1064, 0.4795, 0.1837], ["O", "8f", 0.1221, 0.2859, 0.4642], ["O", "8f", 0.1534, 0.0588, 0.7063]]}}, "values": {"formation_energy_eV_per_atom": -3.117, "energy_above_hull_meV_per_atom": 0, "band_gap_eV": 2.04, "gap_is_direct": false, "least_direct_gap_eV": 2.06, "density_g_per_cm3": 6.81, "volume_Å3_per_atom": 13.42, "magnetic_order": "ferromagnetic", "kind_of_order_is_decided_in_this_method": false, "net_moment_μB_per_formula_unit": 4.0, "band_gap_with_spin_orbit_eV": 2.03, "dimensions_of_bonding": 3, "is_polar": false, "nearest_neighbours_Å": {"P–O": 1.54, "Pu–O": 2.32, "Ra–O": 2.88}, "neighbours": {"Ra": "14 O at 2.88 to 3.44 Å", "Pu": "8 O at 2.32 to 2.42 Å", "P": "4 O (3 at 1.54 and 1 at 1.55 Å)", "O1": "1 P at 1.54 Å, 1 Pu at 2.42 Å and 1 Ra at 2.88 Å", "O2 and O3": "1 P at 1.54 Å, 1 Pu at 2.32 to 2.34 Å and 2 Ra at 3.03 to 3.44 Å", "O4": "1 P at 1.55 Å, 1 Pu at 2.41 Å and 2 Ra at 2.98 and 3.05 Å"}, "shortest_distances_of_other_pairs_Å": {"Ra–P": 3.67}, "lowest_mixture_of_other_formulas": [{"formula": "Pu2O(PO4)2", "space_group": "Cmce", "share_of_atoms": 0.542, "formation_energy_eV_per_atom": -3.032, "structure_is_by_analogy": true}, {"formula": "Ra2P2O7", "space_group": "Pnma", "share_of_atoms": 0.458, "formation_energy_eV_per_atom": -3.057, "structure_is_by_analogy": true}], "energy_above_that_mixture_meV_per_atom": -73}, "notes_on_the_results": {"notes": ["The lowest orders that were compared lie within 1 meV per magnetic atom of each other, so in this method the crystal would order only below about 10 K, if at all, unless other pairs of spins couple more strongly.", "Through its 14 O, Ra shares faces with 2 Pu, edges with 6 Ra, 4 Pu and 6 P, and corners with 2 P. Through its 8 O, Pu shares faces with 2 Ra, edges with 4 Ra and 2 P, and corners with 4 P. Through its 4 O, P shares edges with 3 Ra and 1 Pu, and corners with 1 Ra and 2 Pu.", "The relaxed crystal is itself among the listed phases, one built by analogy with a form of BaNpP₂O₈.", "The magnetic order is undecided, since the lowest states are too close to rank with confidence.", "The gap depends on the order: in r²SCAN+U and on the same k-points, another state, with opposed spins and no net moment, has a gap that is 0.10 eV wider.", "Occupations of the f shells' natural orbitals, out of 1 for each spin, with U = 1 eV on Pu: Pu, majority 0.99 × 4, 0.13 × 2, 0.09 and minority 0.10, 0.09, 0.07, 0.04 × 3, 0.03. These 5f orbitals are found without spin–orbit coupling, which would mix them, so the real states are combinations of them.", "The electrons with a U may settle in several states, and this is the lowest that a search found in this cell.", "The band gap is indirect, from the zone-boundary point k = (0.5, 0.5, −0.5) to a point near k = (1, 0.2, 0). Both edges of the gap belong to the majority spin. The least direct gap within one spin lies at a point near k = (0, 0.32, 0). Here k is in the reciprocal axes of the conventional cell."]}, "run_times": {"relaxation_and_ground_state": ["r²SCAN+U single point, 6 runs (24 atoms, spin-polarised): from 27 s (24 k-points, light settings) to 1.8 min (30 k-points) on 4 vCPUs (Intel Xeon), summing to 5.6 min.", "r²SCAN+U single point, 13 runs (spin-polarised): from 13 s (24 atoms, 50 k-points, light settings) to 92 s (24 atoms, 120 k-points) on 16 vCPUs, summing to 9.1 min.", "r²SCAN+U search for the lowest filling of the orbitals, 2 runs (24 atoms, 9 k-points, spin-polarised, light settings): 32 to 38 s each on 4 vCPUs (Intel Xeon).", "r²SCAN+U relaxation (24 atoms, 30 k-points, spin-polarised, 9 steps): 2.3 min on 16 vCPUs (Intel Xeon).", "r²SCAN+U single point with band energies, 3 runs (24 atoms, spin-polarised): from 38 s (24 k-points, bands at 15 k-points) to 74 s (120 k-points, bands at 43 k-points) on 16 vCPUs, summing to 3.0 min.", "r²SCAN+U+SOC single point with band energies (24 atoms, 24 k-points, bands at 15 k-points): 2.6 min on 16 vCPUs (Intel Xeon).", "Together these used 5.0 vCPU-hours."]}}